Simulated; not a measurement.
{"formula": "Ce3PuO8", "space_group": "R-3m", "property": "electric field gradients and quadrupole couplings", "method": {"name": "r²SCAN+U (U = 1 eV on Ce and 1 eV on Pu)", "program": "dft", "known_error": "In our tests on 74 crystals, none a known magnet or with a U, 83 quadrupole couplings lay typically 10% from the measured ones, but small ones can be far off, and in four salts with nearly degenerate d orbitals Fe's Mössbauer splittings were mostly 1.6 to 3 times too large."}, "notes": ["The gradients are for atoms at rest. Vzz is the tensor's principal value of largest size. A coupling is the size of eQVzz/h, for the isotope's tabulated quadrupole moment Q (Stone, IAEA, INDC(NDS)-0833, 2021). A site's number counts its element's sites in the structure's order.", "Spin–orbit coupling is left out, which can move the gradients at and beside Ce and Pu. In our tests it moved some heavy elements' by next to nothing, and Bi's in Bi₂Se₃ by over half.", "The gradients are those of the magnetic state, whose order, uneven filling of the orbitals or slight distortion can give a site a gradient or an asymmetry that the structure's symmetry forbids. Where it makes a site's atoms differ, the largest is given. An NQR line leaves out the hyperfine field of that order, which would split it.", "The remaining notes are on the crystal's structure and ground state.", "In our tests on UO₂, CeO₂ and CeF₃, the gap in r²SCAN+U was about 1 to 3 eV too narrow (against the measured gaps in Chen and Kaltsoyannis, J. Phys. Chem. C 126, 11426, 2022; Lukens et al., Chemical Science, 2023; and Itoh et al., Journal of Luminescence, 2009).", "With spin–orbit coupling a gap in r²SCAN+U is usually too narrow, so it needn't be nearer the real one than the gap without.", "r²SCAN+U can choose the wrong magnetic order, or give one to a crystal that really has none."], "caution": "The crystal's structure or ground state is in some doubt; see the notes after the results.", "structure": {"cell": {"a": 3.836, "c": 37.72}, "sites": [["Ce", "3a", 0, 0, 0], ["Ce", "6c", 0, 0, 0.2499], ["Pu", "3b", 0, 0, 0.5], ["O", "6c", 0, 0, 0.0626], ["O", "6c", 0, 0, 0.1866], ["O", "6c", 0, 0, 0.3124], ["O", "6c", 0, 0, 0.4377]], "relaxed_in": "r²SCAN+U (U = 1 eV on Ce and 1 eV on Pu)", "starting_structure": "a guess, made by putting other elements into another crystal's structure, and relaxing or resizing it with learned potentials"}, "values": {"sites": {"Ce1": {"Vzz_1e21_V_per_m2": null}, "Ce2": {"Vzz_1e21_V_per_m2": null}, "Pu": {"Vzz_1e21_V_per_m2": null}, "O1": {"Vzz_1e21_V_per_m2": 0.033, "asymmetry": 0.0, "Vzz_axis": "along c (towards a neighbouring Ce)", "isotope": "17O", "quadrupole_coupling_size_MHz": 0.021, "highest_NQR_line_MHz": 0.006}, "O2": {"Vzz_1e21_V_per_m2": -0.188, "asymmetry": 0.0, "Vzz_axis": "along c (towards a neighbouring Ce)", "isotope": "17O", "quadrupole_coupling_size_MHz": 0.116, "highest_NQR_line_MHz": 0.035}, "O3": {"Vzz_1e21_V_per_m2": -0.015, "asymmetry": 0.0, "Vzz_axis": "along c (towards a neighbouring Ce)", "isotope": "17O", "quadrupole_coupling_size_MHz": 0.0095, "highest_NQR_line_MHz": 0.0028}, "O4": {"Vzz_1e21_V_per_m2": -0.45, "asymmetry": 0.0, "Vzz_axis": "along c (towards a neighbouring Pu)", "isotope": "17O", "quadrupole_coupling_size_MHz": 0.277, "highest_NQR_line_MHz": 0.083}}}, "ground_state": {"method": "r²SCAN+U", "program": "dft", "energy_above_hull_meV_per_atom": 0, "magnetic_order": "ferromagnetic", "kind_of_order_is_decided_in_this_method": false}, "notes_on_the_results": {"notes": ["In 10²¹ V/m², Vzz comes out as +0.68 (asymmetry 0.00) at Ce1, +1.43 (asymmetry 0.00) at Ce2 and +7.52 (asymmetry 0.00) at Pu. That isn't given as a value, since the f shell may be partly filled, and this calculation can't be relied on for which of its orbitals are filled.", "By Löwdin's projections, O1's p orbital along the axis of Vzz holds 1.61 electrons, and the two across it 1.60 each on average; O2's p orbital along the axis of Vzz holds 1.60 electrons, and the two across it 1.61 each on average; O4's p orbital along the axis of Vzz holds 1.63 electrons, and the two across it 1.60 each on average. These counts move charge from anions to cations, so they compare only between sites with like neighbours, and to about 0.03 electron. In our tests an imbalance of under 0.2 electron followed the gradient poorly.", "The remaining notes are on the crystal's structure and ground state.", "The ground state's moments on plutonium are the spins alone, without the orbital moments that spin–orbit coupling brings. The real moments on plutonium, and their order, may be quite different, or they may vanish.", "The magnetic order is undecided, since the lowest states are too close to rank with confidence.", "The electrons with a U may settle in several states, and this is the lowest that a search found in this cell."]}, "run_times": {"this_property": ["r²SCAN+U single point with electric field gradients (12 atoms, 338 k-points, spin-polarised): 2.8 min on 4 vCPUs (Intel Xeon).", "r²SCAN+U single point (12 atoms, 338 k-points, spin-polarised): 2.6 min on 4 vCPUs (Intel Xeon).", "Together these used 21 vCPU-minutes."]}}